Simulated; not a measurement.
{"formula": "InSI", "space_group": "Pmmn", "property": "band gap", "method": {"name": "HSE06, without phonons or spin–orbit coupling, but for the values that name the coupling", "program": "dft", "known_error": "In our tests on 150 semiconductors to which it gave 1 to 4 eV, HSE06 missed the measured gap by 0.3 eV on average, and was up to about 1 eV too narrow in ionic ones."}, "notes": ["The change that spin–orbit coupling makes to the gap is from HSE06 made self-consistent with it.", "In our tests on 16 gaps under 4 eV, HSE06 with the coupling was 0.2 eV narrower than measured on average, and it can be 1 eV narrower in an ionic crystal.", "Coordinates of k are in the reciprocal axes of the conventional cell."], "values": {"band_gap_eV": 2.22, "gap_type": "indirect", "valence_top_at": "zone-boundary point k = (0, 0, 0.5)", "conduction_bottom_at": "Γ", "least_direct_gap_eV": 2.3, "least_direct_gap_at": "zone-boundary point k = (0, 0, 0.5)", "band_gap_with_spin_orbit_eV": 2.08, "least_direct_gap_with_spin_orbit_eV": 2.16}, "structure": {"origin_choice": 2, "cell": {"a": 3.945, "b": 5.268, "c": 8.884}, "sites": [["In", "2a", 0.25, 0.25, 0.1178], ["S", "2b", 0.25, 0.75, 0.0761], ["I", "2b", 0.25, 0.75, 0.6428]], "relaxed_in": "r²SCAN+rVV10", "starting_structure": "a calculated one from the Alexandria database"}, "ground_state": {"method": "r²SCAN+rVV10", "program": "dft", "energy_above_hull_meV_per_atom": 11, "band_gap_eV": 1.73, "band_gap_with_spin_orbit_eV": 1.59, "magnetic_order": "none"}, "run_times": {"this_property": ["HSE06 single point with band energies, 2 runs (6 atoms): 9 s (30 k-points, bands at 1 k-point) and 14 s (64 k-points, bands at 3 k-points) on 16 vCPUs (Intel Xeon).", "HSE06+SOC single point with band energies (6 atoms, 30 k-points, bands at 1 k-point): 36 s on 16 vCPUs (Intel Xeon).", "Together these used 16 vCPU-minutes."]}}